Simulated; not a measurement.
{"formula": "Rb2BaPt2(CN)8", "space_group": "P4/mmm", "property": "orbital make-up of the electronic states", "method": {"name": "r²SCAN, with Löwdin's projections of the states", "program": "our DFT code", "known_error": "In our tests on 61 crystals, our DFT code and VASP agreed within 0.05 eV on a centre and 1 point on a share nine times in ten, but another choice of orbitals often changes a share by 10 to 60% of itself, and typically moves a centre by 0.1 eV, or by 0.3 for an early metal's d and 0.7 for a metal's p."}, "notes": ["Our DFT code projects the states on free atoms' orbitals, made orthogonal by Löwdin's method, and our own script averages over energy, so counts and shares are approximate.", "A shell's centre is the mean energy of the middle 80% of its filled states, over all its element's atoms, and its marks are the means around their 10% and 90% points. Its count includes its share of the bonds, so a formally empty shell has one too.", "What a shell has below the lowest energy that is counted, as in the 2s bands of N, O and F, is left out, so its count can be short.", "Energies are from the valence-band top, and states are counted down to −12 eV, or −17 for Rb 4p and Ba 5p. A shell may have gaps between its marks, so its centre is a mean and needn't be a level. Weight in a distant band can pull a mark far out, and the centre too.", "The shares of the highest filled and the lowest empty state are means over any states that are degenerate with them. Those within 0.3 eV can differ, since a flatter band nearby can outweigh that state.", "The rest of the states lies in shells that aren't named, such as most elements' outer s, or in no orbital, as between the atoms. Most metals' empty p shells aren't projected on, so their neighbours' counts and shares take in part of that weight.", "The empty d shell of Ba is projected on for the shares, and not for the counts.", "The d shell of Ba is wide enough to take in part of the neighbours' states, so its weight in the filled states can be too high.", "These states are calculated without spin–orbit coupling, which would split Ba 5p, Pt 5d and Rb 4p.", "The remaining notes are on the crystal's structure and ground state.", "The gap in r²SCAN is typically 20 to 30% too narrow, by our tests.", "With spin–orbit coupling a gap in r²SCAN is usually too narrow, so it needn't be nearer the real one than the gap without."], "structure": {"cell": {"a": 7.819, "c": 6.968}, "sites": [["Rb", "2e", 0, 0.5, 0.5], ["Ba", "1a", 0, 0, 0], ["Pt", "2h", 0.5, 0.5, 0.2443], ["C", "8r", 0.3211, 0.3211, 0.2414], ["N", "8r", 0.216, 0.216, 0.2383]], "relaxed_in": "r²SCAN", "starting_structure": "a measured one from the Crystallography Open Database"}, "values": {"filled_shells": {"Rb 4p": {"electrons_per_atom": 6.0, "centre_eV": -9.85, "lower_mark_eV": -9.9, "upper_mark_eV": -9.8}, "Ba 5p": {"electrons_per_atom": 6.0, "centre_eV": -11.16, "lower_mark_eV": -11.2, "upper_mark_eV": -10.1}, "Pt 5d": {"electrons_per_atom": 8.6, "centre_eV": -3.07, "lower_mark_eV": -7.7, "upper_mark_eV": -1.1}, "C 2p": {"electrons_per_atom": 2.6, "centre_eV": -4.01, "lower_mark_eV": -7.7, "upper_mark_eV": -2.4}, "N 2p": {"electrons_per_atom": 3.7, "centre_eV": -3.21, "lower_mark_eV": -5.0, "upper_mark_eV": -1.7}}, "shares_within_0.3_eV_of_the_valence_band_top_percent": {"Pt 5d": 76, "C 2p": 4, "N 2p": 2, "the rest": 18}, "shares_within_0.3_eV_of_the_conduction_band_bottom_percent": {"N 2p": 37, "C 2p": 34, "Ba 5d": 3, "Pt 5d": 1, "the rest": 25}, "shares_of_the_highest_filled_state_percent": {"Pt 5d": 77, "C 2p": 4, "N 2p": 1, "the rest": 18}, "shares_of_the_lowest_empty_state_percent": {"N 2p": 36, "C 2p": 35, "Ba 5d": 5, "the rest": 24}}, "ground_state": {"method": "r²SCAN", "program": "our DFT code", "energy_above_hull_meV_per_atom": 39, "magnetic_order": "none"}, "notes_on_the_results": {"notes": ["The highest energy at which Rb 4p holds most of the states is −9.77 eV, and the next band begins 0.55 eV above that. The highest energy at which Ba 5p holds most of the states is −11.07 eV, and the next band begins 1.10 eV above that."]}, "run_times": {"this_property": ["Our DFT code, r²SCAN single point with density of states, 2 runs (21 atoms, 4×4×4 k-mesh, 392-point k-mesh for the density of states): 24 to 35 s each on 16 vCPUs (AMD EPYC).", "Of these, the runs added for the analysis of the shells (methods run: r²SCAN) used 9.3 vCPU-minutes.", "Of these, the runs added for the analysis of the band edges (methods run: r²SCAN) used 6.4 vCPU-minutes.", "A calculation may also rest on runs that weren't added for it."]}}